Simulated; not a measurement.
{"formula": "Ba5Ge3F", "space_group": "I4/mcm", "property": "core-level shift in X-ray photoemission", "of": {"line": "Ge 3d", "reference": "germanium, in space group 227"}, "method": {"name": "r²SCAN without spin–orbit coupling, with a core electron lifted to the Fermi level on one atom in a supercell of 72 atoms, and the valence electrons relaxed (ΔSCF). Our own script subtracts the reference crystal's result", "program": "VASP 6.6.1, with our DFT code and pydefect 0.10.1 for a charged supercell's images", "known_error": "In our tests on 43 lines of metals it missed the measured shifts by 0.3 eV on average, and Pd's and Pt's in intermetallics were about 0.6 too high."}, "notes": ["The reference is counted from its valence band's top, so the shift is higher than it would be from its Fermi level, by up to its gap. The reference's hole is corrected for its periodic images, and that is subtracted with it.", "The sites of Ge are numbered as the structure lists them, and a value without a site is the mean over its atoms.", "A positive shift is a higher binding energy than the reference's. The initial-state part is from the level's depth in the ground state, and the screening part is positive where the hole is screened less well than in the reference. Satellites, vibrations and surfaces are left out.", "The level's depth is from the crystal's own cell, and the screening part from two runs of the supercell with the same settings, with the hole and without. There the hole's atom is a species of its own, and the others may have softer PAW files.", "The reference was calculated at its measured structure."], "values": {"binding_energy_from_the_fermi_level_eV": 27.65, "binding_energy_shift_eV": -1.71, "initial_state_part_eV": -1.31, "screening_part_eV": -0.4, "binding_energy_from_the_fermi_level_by_site_eV": {"Ge1": 27.42, "Ge2": 27.76}, "binding_energy_shift_by_site_eV": {"Ge1": -1.94, "Ge2": -1.6}, "initial_state_part_by_site_eV": {"Ge1": -1.58, "Ge2": -1.17}, "screening_part_by_site_eV": {"Ge1": -0.36, "Ge2": -0.43}, "counted_from": "the Fermi level", "reference_counted_from": "the valence band's top"}, "structure": {"cell": {"a": 8.528, "c": 16.585}, "sites": [["Ba", "4c", 0, 0, 0], ["Ba", "16l", 0.1708, 0.6708, 0.1498], ["Ge", "4a", 0, 0, 0.25], ["Ge", "8h", 0.395, 0.895, 0], ["F", "4b", 0, 0.5, 0.25]], "relaxed_in": "r²SCAN", "starting_structure": "a calculated one from the Alexandria database"}, "ground_state": {"method": "r²SCAN", "program": "our DFT code", "energy_above_hull_meV_per_atom": 11, "magnetic_order": "none"}, "run_times": {"this_property": ["Our DFT code, r²SCAN DFPT permittivity and Born charges with their ground state (2 atoms, 9×9×9 k-mesh, further k-points of its own for the field's response): 6 s on 4 vCPUs (AMD EPYC).", "pydefect, image-charge correction: 3 s on 4 vCPUs (AMD EPYC).", "Its runs, timed or not, include those on its reference."]}}